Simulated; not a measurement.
{"formula": "Ho3Rh9Sn3Si2", "space_group": "P-62m", "property": "orbital make-up of the electronic states", "method": {"name": "r²SCAN, with Löwdin's projections of the states", "program": "our DFT code", "known_error": "In our tests on 61 crystals, our DFT code and VASP agreed within 0.05 eV on a centre and 1 point on a share nine times in ten, but another choice of orbitals often changes a share by 10 to 60% of itself, and typically moves a centre by 0.1 eV, or by 0.3 for an early metal's d and 0.7 for a metal's p."}, "notes": ["Our DFT code projects the states on free atoms' orbitals, made orthogonal by Löwdin's method, and our own script averages over energy, so counts and shares are approximate.", "A shell's centre is the mean energy of the middle 80% of its filled states, over all its element's atoms, and its marks are the means around their 10% and 90% points. Its count includes its share of the bonds, so a formally empty shell has one too.", "Energies are from the Fermi level, and states are counted down to −12 eV, or −17 for Ho 5d, Sn 5s, Sn 5p and Si 3p. A shell may have gaps between its marks, so its centre is a mean and needn't be a level. Weight in a distant band can pull a mark far out, and the centre too.", "Densities of states are of both spins, and are converged to about 5%, except beside narrow peaks and in dips. Those at the Fermi level are averaged over about 0.1 eV, so beside a steep edge they take in its tail.", "The rest of the states lies in shells that aren't named, such as most elements' outer s, or in no orbital, as between the atoms. Most metals' empty p shells aren't projected on, so their neighbours' counts and shares take in part of that weight.", "The d shell of Ho is wide enough to take in part of the neighbours' states, so its weight in the filled states and at the Fermi level can be too high.", "These states are calculated without spin–orbit coupling, which would split Sn 5p.", "The remaining notes are on the crystal's structure and ground state.", "Ho is calculated as trivalent, with its 4f electrons held in the core, so their moment and levels are left out. Its PAW file is pslibrary's, regenerated with an added f projector that was set by agreement with VASP.", "The ground state's values with spin–orbit coupling are our DFT code's without it, plus the changes that VASP finds in r²SCAN, since our DFT code can't add it with our PAW files that hold 4f electrons in the core."], "structure": {"cell": {"a": 9.721, "c": 3.476}, "sites": [["Ho", "3f", 0.3991, 0, 0], ["Rh", "3g", 0.1651, 0, 0.5], ["Rh", "6k", 0.1843, 0.7015, 0.5], ["Sn", "3f", 0.7598, 0, 0], ["Si", "2c", "1/3", "2/3", 0]], "relaxed_in": "r²SCAN", "starting_structure": "a calculated one from the Materials Project"}, "values": {"filled_shells": {"Ho 5d": {"electrons_per_atom": 2.0, "centre_eV": -3.1, "lower_mark_eV": -6.8, "upper_mark_eV": -1.0}, "Rh 4d": {"electrons_per_atom": 8.4, "centre_eV": -2.88, "lower_mark_eV": -4.9, "upper_mark_eV": -1.3}, "Sn 5s": {"electrons_per_atom": 1.3, "centre_eV": -8.61, "lower_mark_eV": -9.9, "upper_mark_eV": -4.8}, "Sn 5p": {"electrons_per_atom": 2.6, "centre_eV": -3.89, "lower_mark_eV": -6.2, "upper_mark_eV": -1.1}, "Si 3p": {"electrons_per_atom": 2.7, "centre_eV": -4.59, "lower_mark_eV": -6.2, "upper_mark_eV": -1.6}}, "states_at_the_fermi_level_per_eV_per_atom": 0.18, "mean_states_per_eV_per_atom_in_ranges_from_the_fermi_level": {"−1.5 to 0 eV": 0.57, "−0.3 to 0 eV": 0.16, "0 to 0.3 eV": 0.28, "0 to 1.5 eV": 0.53}, "shares_at_the_fermi_level_percent": {"Rh 4d": 49, "Ho 5d": 13, "Sn 5p": 12, "Si 3p": 6, "Sn 5s": 4, "the rest": 16}, "states_at_the_fermi_level_per_eV_per_atom_of_its_element": {"Ho 5d": 0.13, "Rh 4d": 0.17, "Sn 5s": 0.042, "Sn 5p": 0.12, "Si 3p": 0.091}}, "ground_state": {"method": "r²SCAN", "program": "our DFT code", "energy_above_hull_meV_per_atom": 0, "magnetic_order_without_4f_moments": "none"}, "notes_on_the_results": {"notes": ["Within 1.5 eV of the Fermi level the density of states, per eV and atom and averaged over about 0.1 eV, is highest (1.48) at the lower end of that range. Within 1.5 eV of the Fermi level it is lowest (0.15) at −0.10 eV."]}, "run_times": {"this_property": ["Our DFT code, r²SCAN single point with density of states (17 atoms, 250 k-points, 1,216-point k-mesh for the density of states): 78 s on 16 vCPUs (AMD EPYC)."]}}